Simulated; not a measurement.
{"formula": "Y4CuSe2S", "space_group": "P2/m", "property": "electric field gradients and quadrupole couplings", "method": {"name": "r²SCAN", "program": "dft", "known_error": "In our tests on 74 crystals, 83 quadrupole couplings of various elements lay typically 10% from the measured ones, and within 25% four times in five, though small ones can be far off."}, "notes": ["The gradients are for atoms at rest. Vzz is the tensor's principal value of largest size. A coupling is the size of eQVzz/h, for the isotope's tabulated quadrupole moment Q (Stone, IAEA, INDC(NDS)-0833, 2021). A site's number counts its element's sites in the structure's order."], "caution": "Some of these results are doubtful; see the notes after them.", "structure": {"cell": {"a": 7.038, "b": 3.939, "c": 7.064, "beta": 108.67}, "sites": [["Y", "2m", 0.2526, 0, 0.7655], ["Y", "2n", 0.2401, 0.5, 0.2332], ["Cu", "1a", 0, 0, 0], ["Se", "1f", 0, 0.5, 0.5], ["Se", "1g", 0.5, 0, 0.5], ["S", "1e", 0.5, 0.5, 0]], "relaxed_in": "r²SCAN", "starting_structure": "a calculated one from the Alexandria database"}, "values": {"sites": {"Y1": {"Vzz_1e21_V_per_m2": -3.74, "asymmetry": 0.39}, "Y2": {"Vzz_1e21_V_per_m2": 1.98, "asymmetry": 0.87}, "Cu": {"Vzz_1e21_V_per_m2": -4.24, "asymmetry": 0.93, "Vzz_axis": "at 78° to its shortest bond (to Y)", "isotope": "63Cu", "quadrupole_coupling_size_MHz": 22.6, "highest_NQR_line_MHz": 12.8}, "Se1": {"Vzz_1e21_V_per_m2": 2.67, "asymmetry": 0.42}, "Se2": {"Vzz_1e21_V_per_m2": 3.11, "asymmetry": 0.23}, "S": {"Vzz_1e21_V_per_m2": -1.13, "asymmetry": 0.78, "isotope": "33S", "quadrupole_coupling_size_MHz": 1.89, "highest_NQR_line_MHz": 1.04}}}, "ground_state": {"method": "r²SCAN", "program": "dft", "energy_above_hull_meV_per_atom": 31, "magnetic_order": "none"}, "notes_on_the_results": {"notes": ["By Löwdin's projections, Cu's d orbitals hold 9.66 electrons, and dxy + dx²−y² − (dxz + dyz)/2 − dz² is 0.00, with z along the axis of Vzz. These counts move charge from anions to cations, so they compare only between sites with like neighbours, and to about 0.03 electron. A positive imbalance makes Vzz more positive, but uneven p orbitals, which aren't counted, often outweigh it.", "At Y1, Y2, Se1, Se2 and S, a coarser mesh of k-points may change the gradient by up to a quarter, or by 0.04 × 10²¹ V/m² where it is small.", "Where the asymmetry is near 1, Vzz's sign and axis say little."]}, "run_times": {"this_property": ["r²SCAN single point with electric field gradients, 2 runs (8 atoms): 20 s (960 k-points) and 39 s (2,112 k-points) on 16 vCPUs (AMD EPYC).", "r²SCAN single point (8 atoms, 480 k-points): 14 s on 16 vCPUs (AMD EPYC).", "Together these used 19 vCPU-minutes."]}}